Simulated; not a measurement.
{"formula": "BaAgSn2", "space_group": "Cmcm", "property": "Mössbauer parameters", "of": {"nucleus": "119Sn"}, "method": {"name": "r²SCAN", "program": "dft", "known_error": "In our tests its isomer shifts missed 27 measured ones by 0.12 mm/s on average, and its splittings were typically a quarter off, and too large for tin(II)."}, "notes": ["The parameters are for atoms at rest. Velocities are for the γ ray of 23.87 keV. The splitting has the sign of eQVzz, for the excited level's tabulated quadrupole moment Q of −132 mb (Stone, IAEA, INDC(NDS)-0833, 2021). A site's number counts its element's sites in the structure's order.", "The isomer shift is against CaSnO₃ or SnO₂, from the density at the nucleus by a straight line that is fitted to the measured shifts of 27 sites. How well it ranks similar crystals hasn't been tested.", "Spin–orbit coupling is left out, which can move the gradients at and beside Sn. In our tests it moved some heavy elements' by next to nothing, and Bi's in Bi₂Se₃ by over half."], "values": {"sites": {"Sn1": {"isomer_shift_mm_per_s": 1.99, "quadrupole_splitting_mm_per_s": -0.77, "Vzz_1e21_V_per_m2": 9.03, "asymmetry": 0.37, "Vzz_axis": "along c"}, "Sn2": {"isomer_shift_mm_per_s": 2.24, "quadrupole_splitting_mm_per_s": 1.67, "Vzz_1e21_V_per_m2": -19.9, "asymmetry": 0.32, "Vzz_axis": "along b"}}, "mean_isomer_shift_mm_per_s": 2.12}, "structure": {"cell": {"a": 4.931, "b": 20.553, "c": 4.714}, "sites": [["Ba", "4c", 0, 0.1071, 0.25], ["Ag", "4c", 0, 0.3263, 0.25], ["Sn", "4c", 0, 0.4607, 0.25], ["Sn", "4c", 0, 0.7515, 0.25]], "relaxed_in": "r²SCAN", "starting_structure": "a guess, made by putting other elements into another crystal's structure, and relaxing or resizing it with learned potentials"}, "ground_state": {"method": "r²SCAN", "program": "dft", "energy_above_hull_meV_per_atom": 3, "magnetic_order": "none"}, "notes_on_the_results": {"notes": ["By Löwdin's projections, Sn1's valence shell holds 1.39 s and 2.90 p electrons, of which the p orbital along the axis of Vzz holds 0.83 electrons, and the two across it 1.03 each on average; Sn2's valence shell holds 1.56 s and 2.86 p electrons, of which the p orbital along the axis of Vzz holds 1.14 electrons, and the two across it 0.86 each on average. These counts move charge from anions to cations, so they compare only between sites with like neighbours, and to about 0.03 electron. In our tests such counts followed large changes of a gradient, but not always those of about 10%. In a few test crystals an s electron was worth about +3.6 mm/s of shift, and a p electron −0.4."]}, "run_times": {"this_property": ["r²SCAN single point with electric field gradients, 2 runs (8 atoms): 12 s (800 k-points) and 28 s (1,728 k-points) on 16 vCPUs (AMD EPYC).", "r²SCAN single point (8 atoms, 384 k-points): 46 s on 4 vCPUs (Intel Xeon).", "Together these used 14 vCPU-minutes."]}}